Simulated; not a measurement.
{"formula": "WMn3Ni12", "space_group": "P4/mmm", "property": "relaxed structure and formation energy", "method": {"name": "r²SCAN", "program": "dft", "known_error": "On magnetic metals in our tests, it missed measured formation enthalpies by 0.08 eV per atom and volumes by 2% on average. Its competing phases and elements may have used any of our builds. Put on one zero, their energies agreed within 0.13 meV per atom in nine of ten, but about one magnetic run in fifty ended in another state."}, "notes": ["A learned potential took the relaxation's first steps, and DFT finished it. No distortion of lower symmetry was looked for, except any that an order of spins or orbitals brings, so the crystal may be unstable against one.", "The values with spin–orbit coupling rest on a further run, with no atom moved and the spins started along c. All the others leave it out.", "The hull is built from a list of measured and predicted phases of these elements, in the same method. Most of those were relaxed by a learned potential and then loosely by DFT, which in a few left the potential's cell as it was.", "In our tests the cohesive energies of 22 transition metals missed by 0.4 eV per atom on average, and a compound carries its elements' errors in proportion.", "The states at the Fermi level are averaged over about 0.1 eV.", "A label such as Mn1 counts that element's sites, in the structure's order.", "The formation energy is relative to bcc W, antiferromagnetic δ-Mn (lower in r²SCAN than its usual form) and ferromagnetic fcc Ni.", "Our list of phases has no other structure of this formula, so none was compared.", "r²SCAN can give a metal moments that are too large, or that the real one lacks, and can choose the wrong order."], "caution": "Some of these results are doubtful; see the notes after them.", "values": {"formation_energy_eV_per_atom": -0.155, "energy_above_hull_meV_per_atom": 14, "cohesive_energy_eV_per_atom": 4.75, "band_gap_eV": 0.0, "states_at_fermi_level_per_eV_per_atom": 0.56, "unenhanced_sommerfeld_coefficient_mJ_per_K2_per_mol_of_atoms": 1.31, "density_g_per_cm3": 9.65, "volume_Å3_per_atom": 11.32, "magnetic_order": "antiferromagnetic", "kind_of_order_is_decided_in_this_method": false, "net_moment_μB_per_formula_unit": 0.0, "formation_energy_with_spin_orbit_eV_per_atom": -0.153, "band_gap_with_spin_orbit_eV": 0.0, "states_at_fermi_level_with_spin_orbit_per_eV_per_atom": 0.56, "dimensions_of_bonding": 3, "is_polar": false, "nearest_neighbours_Å": {"Mn–Ni": 2.48, "Ni–Ni": 2.51, "W–Ni": 2.52}, "neighbours": {"W": "12 Ni at 2.52 Å [cuboctahedron]", "Mn1 and Mn2": "12 Ni at 2.48 to 2.57 Å [cuboctahedron]", "Ni1": "8 Ni at 2.52 Å and 4 W at 2.52 Å [cuboctahedron]", "Ni2 and Ni3": "8 Ni at 2.51 to 2.54 Å and 4 Mn at 2.52 Å [cuboctahedron]", "Ni4": "2 W at 2.52 Å, 8 Ni at 2.52 Å and 2 Mn at 2.57 Å [cuboctahedron]", "Ni5": "4 Mn (2 at 2.48 and 2 at 2.51 Å) and 8 Ni (2 at 2.51, 4 at 2.52 and 2 at 2.54 Å) [cuboctahedron]"}, "shortest_distances_of_other_pairs_Å": {"Mn–Mn": 3.5, "W–W": 3.56, "W–Mn": 3.63}, "lowest_mixture_of_other_formulas": [{"formula": "MnNi3", "space_group": "Pm-3m", "share_of_atoms": 0.75, "formation_energy_eV_per_atom": -0.203, "structure_is_from": "the Materials Project"}, {"formula": "WNi3", "space_group": "Pmmn", "share_of_atoms": 0.25, "formation_energy_eV_per_atom": -0.068, "structure_is_by_analogy": true}], "energy_above_that_mixture_meV_per_atom": 14}, "structure": {"cell": {"a": 3.565, "c": 14.256}, "sites": [["W", "1a", 0, 0, 0], ["Mn", "1b", 0, 0, 0.5], ["Mn", "2g", 0, 0, 0.2548], ["Ni", "1c", 0.5, 0.5, 0], ["Ni", "1d", 0.5, 0.5, 0.5], ["Ni", "2h", 0.5, 0.5, 0.2495], ["Ni", "4i", 0, 0.5, 0.1246], ["Ni", "4i", 0, 0.5, 0.3762]], "relaxed_in": "r²SCAN", "before_relaxation": {"source": "a calculated one from the Alexandria database", "space_group": "P4/mmm", "cell": {"a": 3.589, "c": 14.357}, "sites": [["W", "1a", 0, 0, 0], ["Mn", "1b", 0, 0, 0.5], ["Mn", "2g", 0, 0, 0.2553], ["Ni", "1c", 0.5, 0.5, 0], ["Ni", "1d", 0.5, 0.5, 0.5], ["Ni", "2h", 0.5, 0.5, 0.2502], ["Ni", "4i", 0, 0.5, 0.1248], ["Ni", "4i", 0, 0.5, 0.3763]]}}, "notes_on_the_results": {"notes": ["The relaxed crystal is itself among the listed phases, one from Alexandria.", "The magnetic order is undecided, since the lowest states are too close to rank with confidence."]}, "run_times": {"relaxation_and_ground_state": ["The learned potential PET-OMat, first guess at the structure, which DFT may not use (16 atoms): 10 s on 4 vCPUs (AMD EPYC).", "r²SCAN single point, 5 runs (16 atoms, spin-polarised): from 18 s (50 k-points) to 57 s (256 k-points, light settings) on 4 vCPUs, summing to 3.5 min.", "r²SCAN single point, 15 runs (spin-polarised): from 17 s (32 atoms, 128 k-points, light settings) to 82 s (64 atoms, 64 k-points, light settings) on 16 vCPUs, summing to 11 min.", "r²SCAN relaxation (16 atoms, 256 k-points, spin-polarised, 4 steps): 14 s on 16 vCPUs (AMD EPYC).", "r²SCAN single point with band energies (32 atoms, 676 k-points, bands at 96 k-points, spin-polarised): 2.4 min on 16 vCPUs (AMD EPYC).", "r²SCAN single point with density of states (32 atoms, 64 k-points, 512-point k-mesh for the density of states, spin-polarised): 45 s on 16 vCPUs (AMD EPYC).", "r²SCAN+SOC single point with density of states (32 atoms, 64 k-points, 512-point k-mesh for the density of states): 2.7 min on 16 vCPUs (AMD EPYC).", "Together these used 4.9 vCPU-hours."]}}